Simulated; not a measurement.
{"formula": "TaIr2", "space_group": "C2/m", "property": "optical response and colour of a metal", "method": {"name": "r²SCAN", "program": "dft", "known_error": "In our tests on 21 metals, its reflectance near 633 nm missed the measured one by 4 percentage points in the median, but by 19 to 28 in copper, TiN and AuAl₂, and in an earlier test by 38 in VN."}, "notes": ["The spectrum is that of independent particles, without local fields or spin–orbit coupling. The free electrons' damping isn't calculated, but taken as 0.1 eV. The transitions between bands are smeared by 0.1 eV, and their lifetimes, which would smooth peaks and dips, are left out.", "A reflectance is a flat surface's at normal incidence, and the colour is that of its mirror reflection in daylight. They and ε are means over polarisations. The film is free-standing and has that mean ε, and the sunlight is AM1.5G. The sphere is far smaller than the wavelength, and a value for a range is a mean over photon energy.", "The lowest plasmon is taken as the first energy at which ε₁ rises through zero with an ε₂ under 2, or under 5 if that zero is sharp. The strongest peak of energy loss can lie far higher. Over 8 eV ε₁ often grazes zero, so the plasmon can be many eV wide, and another zero could have counted. Its energy hasn't been tested against measurement."], "caution": "The crystal's structure or ground state is in some doubt; see the notes after the results.", "structure": {"cell": {"a": 8.756, "b": 3.958, "c": 5.514, "beta": 105.92}, "sites": [["Ta", "4i", 0.3491, 0, 0.1918], ["Ir", "2a", 0, 0, 0], ["Ir", "2c", 0, 0, 0.5], ["Ir", "4i", 0.3281, 0, 0.682]], "relaxed_in": "r²SCAN", "starting_structure": "a calculated one from the Alexandria database"}, "values": {"unscreened_plasma_energy_of_free_electrons_eV": 3.79, "least_unscreened_plasma_energy_over_polarisations_eV": 3.02, "polarisation_of_plasmon_and_onset": "in the direction in which the crystal conducts best", "lowest_plasmon_eV": 14.44, "interband_onset_eV": null, "reflectance_percent": {"450 nm": 57, "550 nm": 56, "633 nm": 56, "650 nm": 56}, "permittivity_at_633_nm": {"ε1": 14, "ε2": 30}, "interband_ε2": {"0.5 eV": 52, "0.75 eV": 40, "1 eV": 38, "1.25 eV": 30, "1.5 eV": 27, "2 eV": 30, "3 eV": 28, "5 eV": 16}, "colour_CIELAB": {"L*": 79, "a*": 0, "b*": -1, "C*": 1}, "sunlight_absorbed_by_an_opaque_piece_percent": 43, "daylight_through_a_10_nm_film_percent": 14, "width_of_hyperbolic_range_eV": 0.0, "absorption_of_a_small_sphere_in_water_um2_per_um3": {"400 to 700 nm": 7.4, "700 to 1350 nm": 3.5}, "mean_interband_ε2_from_800_to_2500_nm": 36}, "ground_state": {"method": "r²SCAN", "program": "dft", "energy_above_hull_meV_per_atom": 60, "magnetic_order": "none"}, "notes_on_the_results": {"notes": ["The free electrons' plasma energy is 3.79 eV (4.2 along c, 4.1 along b and 3.0 perpendicular to the bc plane). The plasmon is given for light polarised in the direction in which the crystal conducts best. That polarisation's ε₁ first rises through zero at 0.70 eV, but with an ε₂ of 47 that is too damped to count as a plasmon. The lowest zero that is sharp, or has little loss, is the plasmon at 14.44 eV.", "For light polarised in the direction in which the crystal conducts best, the ε₂ of the transitions between bands is already over 1 at 0.3 eV, the lowest energy that is looked at, so no onset is given. A clear window, in which it stays under 1 just above the plasmon, is looked for only where the plasmon lies under 5 eV.", "The absorption of a small sphere of it in water has no strong, clear peak between 0.5 and 5 eV, but rises to 34 μm² per μm³ by 5 eV. The sphere's plasmon needs ε₁ near −3.5 and a small ε₂.", "From 3.17 eV to 4.06 eV, ε₁ is negative for one polarisation and positive for another, and that is the widest of several such stretches. But to count as hyperbolic it has to be larger in size than ε₂ in both, and no such range is 0.05 eV wide. Within that stretch it comes nearest at 3.52 eV, where ε is −2.9 + 23i along b and 3.2 + 23i at 35° from a.", "The remaining notes are on the crystal's structure and ground state.", "The crystal lies 60 meV per atom above another structure of this formula, one from our own calculations in space group I4_1/amd."]}, "run_times": {"this_property": ["r²SCAN single point with independent-particle optics (6 atoms, 648 k-points, 324-point k-mesh for the optics, 107 bands, k·p interpolation between the k-points): 2.5 min on 4 vCPUs (Intel Xeon)."]}}